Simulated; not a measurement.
{"formula": "SrPtAs", "space_group": "P6_3/mmc", "property": "surface energy and work function", "of": {"face": "(1 0 -1 2)", "termination": "PtAs, with 2 Sr at 0.48 Å beneath it as cut"}, "method": {"name": "r²SCAN on a slab", "program": "dft", "known_error": "In our r²SCAN tests, work functions were 0.2 eV too low on average and up to 0.7 (37 faces of 16 crystals), and five elements' mean surface energies within 21% of measurement; compounds' are untested."}, "notes": ["The surface stress is rough: in our test on one face of a metal, it went from 0.8 to 1.9 N/m with the mesh and the thickness.", "The cut breaks 12.1 Sr–As (3.34 Å), 12.1 Sr–Pt (3.34 Å) and 4.0 Pt–As (2.46 Å) bonds per nm², for the two new faces together.", "The slab is bare and stoichiometric. A learned potential (PET-OMat) chose its cut and starting positions, from which r²SCAN relaxed it. A reconstruction may have been missed, and no other thickness was tried.", "The values leave out spin–orbit coupling.", "The remaining notes are on the crystal's structure and ground state.", "A real form can lie above another if it is made at high pressure or temperature. DFT can also misrank two forms, as r²SCAN puts rutile above anatase, and hcp Co above bcc."], "caution": "Some of these results are doubtful; see the notes after them.", "structure": {"cell": {"a": 4.264, "c": 9.022}, "sites": [["Sr", "2a", 0, 0, 0], ["Pt", "2c", "1/3", "2/3", 0.25], ["As", "2d", "1/3", "2/3", 0.75]], "relaxed_in": "r²SCAN", "starting_structure": "a calculated one from the Materials Project", "slab": {"atoms": 30, "thickness_A": 14.3, "surface_cell": {"a": 4.26, "b": 11.66, "gamma": 90.0}}}, "values": {"surface_energy_J_per_m2": 0.77, "work_function_eV": 3.74, "tensile_surface_stress_averaged_over_directions_N_per_m": 0.3, "outer_atoms_move_out_from_slab_middle_A": {"As": -0.1, "Pt": -0.27}}, "ground_state": {"method": "r²SCAN", "program": "dft", "energy_above_hull_meV_per_atom": 15, "magnetic_order": "none"}, "notes_on_the_results": {"notes": ["Those differ slightly, which adds to the error of any difference between the runs, and can by itself fail a check.", "The final run, on a finer mesh than the relaxation's, leaves forces of up to 0.09 eV/Å, so the moves are rough.", "The remaining notes are on the crystal's structure and ground state.", "The crystal lies 15 meV per atom above another structure of this formula, one from Alexandria in space group I4_1md."]}, "run_times": {"this_property": ["The learned potential PET-OMat, first guess at the structure, which DFT may not use (6 atoms): 9 s on 4 vCPUs (AMD EPYC).", "The learned potential PET-OMat, screening and relaxations of candidate slabs, 3 runs (at most 112 atoms): from 31 s (1 face) to 3.7 min (13 faces) on 16 vCPUs (AMD EPYC), summing to 5.0 min.", "r²SCAN relaxation in a fixed cell, 4 runs (cell with vacuum): from 37 s (24 atoms, 36 k-points, 5 steps) to 75 s (30 atoms, 36 k-points, 6 steps) on 16 vCPUs (AMD EPYC), summing to 3.7 min.", "r²SCAN single point, 4 runs: from 25 s (12 atoms, 832 k-points) to 58 s (30 atoms, 65 k-points, cell with vacuum) on 16 vCPUs (AMD EPYC), summing to 3.0 min.", "r²SCAN single point, 2 runs (6 atoms): 71 s (1,404 k-points) and 1.7 min (1,495 k-points) on 4 vCPUs (AMD EPYC).", "r²SCAN single point (24 atoms, 104 k-points, cell with vacuum): 69 s on 16 vCPUs (AMD EPYC).", "Together these used 3.6 vCPU-hours.", "These runs were for 4 cuts of its faces together."]}}